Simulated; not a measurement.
{"formula": "AgMg2InS4", "space_group": "I-42m", "property": "Seebeck coefficient against doping and temperature", "of": {"carriers": "holes"}, "method": {"name": "Boltzmann equation at a constant relaxation time, on HSE06's bands with spin–orbit coupling, as our own script fitted them to its levels and r²SCAN's", "program": "The DFT code and BoltzTraP2 26.3.1"}, "notes": ["BoltzTraP2 interpolated the bands from 120 k-points that symmetry leaves distinct, and misses further points near the edges by about 1 meV.", "Each mass is that of one parabolic band with as many holes and the same conductivity or Seebeck coefficient.", "The values without an axis are for grains of all orientations side by side.", "While one sign of carrier conducts, the coefficient depends on how the relaxation time changes with energy, and not on its length. The second set of values has scattering in proportion to the density of states, which in doped crystals missed measurements by more, nearly always falling short, and sometimes had the wrong sign.", "Doping only moves the Fermi level in the static crystal's bands, which is crude at 10²¹ per cm³. Phonon drag and polarons are left out, and whether the crystal can be so doped or so heated isn't calculated.", "The remaining notes are on the crystal's structure and ground state.", "r²SCAN puts Cu's and Ag's filled d levels too high, so such a compound's gap is typically 0.6 to 1.1 eV too narrow, and can close."], "caution": "Some of these results are doubtful; see the notes after them.", "values": {"net_doping_per_cm3": [1e+18, 1e+19, 1e+20, 1e+21], "seebeck_coefficient_microvolt_per_K": {"300 K": [648, 451, 262, 118], "600 K": [765, 566, 370, 187], "900 K": [814, 615, 417, 224]}, "seebeck_coefficient_with_scattering_by_density_of_states_microvolt_per_K": {"300 K": [555, 358, 172, 43], "600 K": [673, 475, 280, 107], "900 K": [744, 546, 349, 164]}, "seebeck_coefficient_by_axis_microvolt_per_K": {"a": {"300 K": [647, 449, 261, 118], "600 K": [765, 567, 371, 188], "900 K": [815, 617, 419, 226]}, "c": {"300 K": [653, 456, 268, 119], "600 K": [762, 564, 368, 181], "900 K": [807, 609, 411, 216]}}, "conductivity_over_relaxation_time_1e18_per_ohm_m_s": {"300 K": [0.023, 0.23, 2.2, 18], "600 K": [0.016, 0.16, 1.6, 14], "900 K": [0.012, 0.12, 1.2, 11]}, "conductivity_over_relaxation_time_by_axis_1e18_per_ohm_m_s": {"a": {"300 K": [0.027, 0.27, 2.6, 21], "600 K": [0.019, 0.19, 1.9, 17], "900 K": [0.014, 0.14, 1.4, 13]}, "c": {"300 K": [0.015, 0.15, 1.4, 12], "600 K": [0.011, 0.11, 1.1, 9.4], "900 K": [0.0079, 0.078, 0.78, 7.1]}}, "fermi_level_below_the_valence_band_top_eV": {"300 K": [-0.12, -0.06, 0.0, 0.09], "600 K": [-0.33, -0.21, -0.09, 0.05], "900 K": [-0.56, -0.38, -0.2, -0.01]}, "conductivity_mass_in_electron_masses": {"300 K": [1.2, 1.2, 1.3, 1.6], "600 K": [1.7, 1.7, 1.8, 2.0], "900 K": [2.3, 2.3, 2.3, 2.5]}, "seebeck_mass_in_electron_masses": {"300 K": [3.3, 3.3, 3.5, 4.4], "600 K": [4.1, 4.1, 4.1, 4.3], "900 K": [4.0, 4.0, 4.0, 3.9]}, "highest_power_factor_over_relaxation_time_1e10_W_per_m_K2_s": {"300 K": 25, "600 K": 50, "900 K": 56}, "doping_at_that_power_factor_per_cm3": {"300 K": 1e+21, "600 K": 1e+21, "900 K": 1e+21}, "seebeck_coefficient_at_that_power_factor_microvolt_per_K": {"300 K": 118, "600 K": 187, "900 K": 224}, "gap_of_these_bands_eV": 2.81}, "structure": {"cell": {"a": 5.797, "c": 11.238}, "sites": [["Ag", "2a", 0, 0, 0], ["Mg", "4d", 0, 0.5, 0.25], ["In", "2b", 0, 0, 0.5], ["S", "8i", 0.2429, 0.2429, 0.3698]], "relaxed_in": "r²SCAN", "starting_structure": "a calculated one from the Alexandria database"}, "ground_state": {"method": "r²SCAN", "program": "dft", "energy_above_hull_meV_per_atom": 15, "magnetic_order": "none"}, "notes_on_the_results": {"notes": ["The bands are r²SCAN's, corrected by a fit to HSE06's own levels at 49 k-points. Near the edges the fit misses a point that is left out of it by about 2 meV, on average.", "The bands have a gap of 2.81 eV, against a gap of 2.20 eV in r²SCAN with spin–orbit coupling.", "Within 0.3 eV of their top, the valence bands have maxima at Γ (one valley, shared by 2 bands), at Γ (one valley, 0.11 eV lower) and at the zone-boundary point k = (0.5, 0.5, 0) (2 valleys, 0.20 eV lower). Here k is in the reciprocal axes of the conventional cell. Valleys with a barrier of under 15 meV between them count as one.", "The highest power factor is sought among the dopings of 10¹⁷ to 10²¹ per cm³ that give the coefficient the carriers' own sign, and leave the Fermi level within 0.5 eV of the gap. At 300, 600 and 900 K it is still rising at one of those limits."], "on_the_method": {"known_error": "In our only tests with gaps over 1 eV in r²SCAN, on three oxides and TiCoSb, whose gaps reach 2.2 eV, it fell short of all 14 measured coefficients, typically by a third."}}, "run_times": {"this_property": ["r²SCAN+SOC single point with band energies, 3 runs (8 atoms, 75 k-points): from 13 s (bands at 27 k-points) to 34 s (bands at 98 k-points) on 16 vCPUs, summing to 60 s.", "r²SCAN+SOC single point with band energies (8 atoms, 75 k-points, bands at 6 k-points): 19 s on 4 vCPUs (AMD EPYC).", "Gaussian-process model of a hybrid's correction to the bands, 3 runs: 2 s each on 4 vCPUs (AMD EPYC), summing to 6 s.", "HSE06+SOC single point with band energies, 2 runs (8 atoms, 3×3×3 k-mesh, light settings): 2.3 min (bands at 19 k-points) and 2.4 min (bands at 24 k-points) on 16 vCPUs (AMD EPYC).", "BoltzTraP2, band interpolation and Boltzmann transport (8 atoms, 10 bands, 120 irreducible k-points): 5 s on 4 vCPUs (AMD EPYC).", "BoltzTraP2, band interpolation and search for valleys (8 atoms, 10 bands, 120 irreducible k-points): 3 s on 4 vCPUs (AMD EPYC).", "Together these used 94 vCPU-minutes."]}}